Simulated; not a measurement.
{"formula": "SrNi2Sb2", "space_group": "I4/mmm", "property": "relaxed structure and formation energy", "method": {"name": "r²SCAN", "program": "dft", "known_error": "On compounds other than oxides and halides in our tests, it missed measured formation enthalpies by 0.06 eV per atom and volumes by 1.6% on average."}, "notes": ["A learned potential took the relaxation's first steps, and DFT finished it. No distortion of lower symmetry was looked for, except any that an order of spins or orbitals brings, so the crystal may be unstable against one.", "The values with spin–orbit coupling rest on a further run, with no atom moved. All the others leave it out.", "The hull is built from a list of measured and predicted phases of these elements, in the same method. Most of those were relaxed by a learned potential and then loosely by DFT, which in a few left the potential's cell as it was.", "In our tests the cohesive energies of 22 transition metals missed by 0.4 eV per atom on average, and a compound carries its elements' errors in proportion.", "The states at the Fermi level are averaged over about 0.1 eV.", "The relaxed crystal is itself among the listed phases, one from the Materials Project."], "values": {"formation_energy_eV_per_atom": -0.565, "energy_above_hull_meV_per_atom": 7, "cohesive_energy_eV_per_atom": 3.8, "band_gap_eV": 0.0, "states_at_fermi_level_per_eV_per_atom": 0.46, "unenhanced_sommerfeld_coefficient_mJ_per_K2_per_mol_of_atoms": 1.09, "density_g_per_cm3": 7.0, "volume_Å3_per_atom": 21.27, "magnetic_order": "none", "formation_energy_with_spin_orbit_eV_per_atom": -0.563, "band_gap_with_spin_orbit_eV": 0.0, "states_at_fermi_level_with_spin_orbit_per_eV_per_atom": 0.47, "dimensions_of_bonding": 3, "is_polar": false, "nearest_neighbours_Å": {"Ni–Sb": 2.51, "Sr–Sb": 3.49}, "neighbours": {"Sr": "8 Sb at 3.49 Å and 8 Ni at 3.50 Å [2 more Sb at 3.88 Å]", "Ni": "4 Sb at 2.51 Å, 4 Ni at 3.14 Å and 4 Sr at 3.50 Å", "Sb": "4 Ni at 2.51 Å, 1 Sb at 3.05 Å and 4 Sr at 3.49 Å [1 more Sr at 3.88 Å]"}, "lowest_mixture_of_other_formulas": [{"formula": "NiSb", "space_group": "P6_3/mmc", "share_of_atoms": 0.48, "formation_energy_eV_per_atom": -0.255, "structure_is_from": "the Materials Project"}, {"formula": "Sr5Sb4", "space_group": "Cmce", "share_of_atoms": 0.36, "formation_energy_eV_per_atom": -1.251, "structure_is_by_analogy": true}, {"formula": "Ni", "share_of_atoms": 0.16}], "energy_above_that_mixture_meV_per_atom": 7}, "structure": {"cell": {"a": 4.434, "c": 10.82}, "sites": [["Sr", "2a", 0, 0, 0], ["Ni", "4d", 0, 0.5, 0.25], ["Sb", "4e", 0, 0, 0.359]], "relaxed_in": "r²SCAN", "before_relaxation": {"source": "a calculated one from the Materials Project", "space_group": "I4/mmm", "cell": {"a": 4.425, "c": 10.845}, "sites": [["Sr", "2a", 0, 0, 0], ["Ni", "4d", 0, 0.5, 0.25], ["Sb", "4e", 0, 0, 0.3593]]}}, "notes_on_the_results": {"notes": ["The formation energy is relative to fcc Sr (ferromagnetic in r²SCAN, unlike the real metal; the moments lower it by about 8 meV per atom), ferromagnetic fcc Ni and rhombohedral Sb.", "Another structure of this formula, one built by analogy with a form of SrPd₂Sb₂, in space group P4/nmm, lies 6 meV per atom below the crystal. That structure has a formation energy of −0.571 eV per atom and 20.7 Å³ per atom, and is listed with 10 atoms in its primitive cell. On its own mesh of k-points, that structure's gap is zero in r²SCAN.", "No lower state came from starting with parallel spins."]}, "run_times": {"relaxation_and_ground_state": ["r²SCAN single point, 5 runs (5 atoms): from 2 s (288 k-points, light settings) to 11 s (288 k-points, spin-polarised, light settings) on 4 vCPUs (AMD EPYC), summing to 31 s.", "r²SCAN relaxation (5 atoms, 400 k-points, 5 steps): 14 s on 4 vCPUs (AMD EPYC).", "r²SCAN single point with band energies (5 atoms, 400 k-points, bands at 184 k-points): 8 s on 4 vCPUs (AMD EPYC).", "r²SCAN single point with density of states (5 atoms, 243 k-points, 1,944-point k-mesh for the density of states): 18 s on 4 vCPUs (AMD EPYC).", "r²SCAN+SOC single point with density of states (5 atoms, 243 k-points, 1,944-point k-mesh for the density of states): 50 s on 16 vCPUs (AMD EPYC).", "Together these used 18 vCPU-minutes."]}}